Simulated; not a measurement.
{"formula": "Ni3Si", "space_group": "Pm-3m", "property": "relaxed structure and ground state", "method": {"name": "B3LYP", "program": "dft", "in_general": "The crystal is relaxed with density functional theory in a plane-wave PAW code, using B3LYP, a hybrid functional that was fitted to molecules, with a fifth of exact exchange, with spin. DFT starts from a learned potential's guess (PET-MAD or PET-OMat) where that lies near the starting structure, and from the starting structure too where the guess goes far. A few collinear magnetic orders are tried wherever a moment survives, and the relaxation keeps the starting symmetry unless such an order lowers it. All this is at 0 K, for perfectly ordered crystals, without zero-point energy, spin–orbit coupling, a Hubbard U or long-range dispersion forces. Here r²SCAN relaxes each crystal first and searches its magnetic orders. B3LYP then relaxes it again on a coarser k-mesh, and its energy is corrected to the usual mesh by the change that r²SCAN shows between the two. In HSE06, where we tested it, that leaves an error of about 2 meV per atom in an insulator, and up to 20 in a metal. Where both functionals give a crystal no moments and a gap of over 0.15 eV, and r²SCAN shows that the coarser mesh displaces its structure, that is corrected in the same way.", "caveats": ["Elemental Ni's magnetic order and energy are in doubt, since its d orbitals have several states. In our tests in HSE06, a ferromagnet of lower symmetry lay 0.05 eV per atom below the cubic one that was compared."]}, "notes": ["B3LYP began from r²SCAN's result, and ran on a coarser k-mesh. Its energy is corrected to the usual mesh by the change that r²SCAN shows between the two, which in a metal leaves it uncertain by 5 to 20 meV per atom.", "Elemental Ni's magnetic order and energy are in doubt, since its d orbitals have several states. In our tests in HSE06, a ferromagnet of lower symmetry lay 0.05 eV per atom below the cubic one that was compared."], "values": {"volume_Å3_per_atom": 10.82, "density_g_per_cm3": 7.83, "formation_energy_eV_per_atom": -0.287, "band_gap_eV": 0.0, "magnetic_order": "none"}, "structure": {"cell": {"a": 3.511}, "sites": [["Ni", "3c", 0, 0.5, 0.5], ["Si", "1a", 0, 0, 0]], "relaxed_in": "B3LYP", "starting_structure": "a calculated one from the Materials Project", "before_relaxation": {"space_group": "Pm-3m", "cell": {"a": 3.464}, "sites": [["Ni", "3c", 0, 0.5, 0.5], ["Si", "1a", 0, 0, 0]]}}, "notes_on_the_results": {"notes": ["Relaxed Ni₃Si: space group Pm-3m, 4 atoms in the primitive cell, 10.82 Å³ per atom, 7.83 g/cm³", "Neighbours: Ni has 8 Ni at 2.48 Å and 4 Si at 2.48 Å [cuboctahedron]. Si has 12 Ni at 2.48 Å [cuboctahedron]. The shortest Si–Si distance is 3.51 Å.", "Formation energy: −0.287 eV per atom, from ferromagnetic fcc Ni (space group Fm-3m) and Si (space group Fd-3m).", "Magnetism: no moments. No lower state with moments came from a search in r²SCAN, or from a start with high spins in B3LYP.", "r²SCAN had relaxed the crystal to 10.40 Å³ per atom.", "Band gap (B3LYP): none, so it is a metal."]}, "run_times": {"this_calculation": ["r²SCAN single point, 6 runs (4 atoms): from 1 s (500 k-points) to 8 s (686 k-points, spin-polarised, light settings) on 4 vCPUs, summing to 23 s.", "r²SCAN relaxation, 2 runs (4 atoms): 21 s (5,324 k-points, 4 steps) and 26 s (864 k-points, spin-polarised, 5 steps) on 4 vCPUs (AMD EPYC).", "B3LYP single point, 3 runs (4 atoms, 500 k-points): from 22 s to 81 s (spin-polarised) on 16 vCPUs (AMD EPYC), summing to 2.6 min.", "B3LYP relaxation (4 atoms, 500 k-points, 5 steps): 58 s on 16 vCPUs (AMD EPYC).", "Together these used 62 vCPU-minutes."]}}